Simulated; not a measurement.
{"formula": "NaNbO3", "space_group": "R-3", "property": "Bader charges", "method": {"name": "r²SCAN, with Bader's analysis of the density", "program": "our DFT code", "known_error": "In our tests on over 100 crystals, our DFT code's and VASP's mean charges of an element differed by 0.01 e in the median, and by about 0.3 e at most, in perchlorates, where our DFT code's match a calculation with all the electrons."}, "notes": ["A Bader charge is not an oxidation state: in a salt it's usually smaller, and in an alloy it also counts how the atoms share the space.", "Our own script averages the atoms' charges, and gives any maximum of the density on a bond between two like atoms of a non-metal or metalloid to those atoms.", "The remaining notes are on the crystal's structure and ground state.", "In a wide-gap oxide of Ti, V, Nb, Ta, Mo or W, the gap in r²SCAN is typically 0 to 15% below the measured edge of absorption, by our tests."], "values": {"mean_charges_e": {"Na": 0.89, "Nb": 2.81, "O": -1.23}, "mean_basin_volumes_Å3": {"Na": 8.3, "Nb": 9.3, "O": 15.5}}, "structure": {"cell": {"a": 5.342, "c": 15.54}, "sites": [["Na", "6c", 0, 0, 0.1421], ["Nb", "6c", 0, 0, 0.3518], ["O", "18f", 0.0109, 0.3964, 0.9278]], "relaxed_in": "r²SCAN", "starting_structure": "a measured one from the Crystallography Open Database"}, "ground_state": {"method": "r²SCAN", "program": "our DFT code", "energy_above_hull_meV_per_atom": 0, "magnetic_order": "none"}, "run_times": {"this_property": ["Our DFT code, r²SCAN single point with Bader charges (10 atoms, 7×7×7 k-mesh): 13 s on 4 vCPUs (AMD EPYC)."]}}